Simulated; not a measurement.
{"formula": "IrGeP", "space_group": "Pmn2_1", "property": "effective masses", "method": {"name": "r²SCAN without spin–orbit coupling or phonons, as the bare bands' conductivity masses, averaged over each edge's carriers at 300 K", "program": "The DFT code and BoltzTraP2 26.3.1"}, "notes": ["A carrier's mass is the harmonic mean over directions.", "The distance to the next band is the least at one k-point, among the states within 0.1 eV of the edge.", "Spin–orbit coupling on its heavy atoms can change the masses markedly.", "Spin–orbit coupling splits a degenerate valence top, and can make the holes' density-of-states mass lighter.", "Coordinates of k are in the reciprocal axes of the conventional cell."], "caution": "Some of these results are doubtful; see the notes after them.", "structure": {"cell": {"a": 2.904, "b": 5.388, "c": 6.101}, "sites": [["Ir", "2a", 0, 0.2265, 0], ["Ge", "2a", 0, 0.4099, 0.3724], ["P", "2a", 0, 0.0816, 0.6323]], "relaxed_in": "r²SCAN", "starting_structure": "a calculated one from the Alexandria database"}, "values": {"electron_mass_mₑ": 0.73, "electron_masses_by_direction_mₑ": {"along b": 0.37, "along a": 0.96, "along c": 2.7}, "electron_density_of_states_mass_mₑ": 1.7, "effective_density_of_conduction_states_at_300_K_per_cm3": 5.8e+19, "conduction_bottom_at": "near k = (0.31, 0, 0)", "distance_to_the_next_conduction_band_eV": 0.5, "hole_mass_mₑ": 0.21, "hole_masses_by_direction_mₑ": {"along c": 0.13, "along a": 0.28, "along b": 0.37}, "hole_density_of_states_mass_mₑ": 0.41, "effective_density_of_valence_states_at_300_K_per_cm3": 6.5e+18, "valence_top_at": "zone-boundary point k = (0.5, 0, 0.5)", "distance_to_the_next_valence_band_eV": 0.0}, "ground_state": {"method": "r²SCAN", "program": "dft", "energy_above_hull_meV_per_atom": 10, "magnetic_order": "none"}, "notes_on_the_results": {"notes": ["Two bands meet at the valence top.", "The gap of these bands, 0.17 eV, is well under HSE06's with spin–orbit coupling, 0.45, so a light band's mass is probably too light.", "The remaining notes are on the crystal's structure and ground state.", "In r²SCAN, a gap as narrow as this crystal's is often half the real one, or less."], "on_the_method": {"known_error": "These bands' gap is far from HSE06's, which our tests don't cover, and a light band's mass can then be off by a factor of two or more."}}, "run_times": {"this_property": ["r²SCAN single point with band energies, 5 runs (6 atoms, 216 k-points): from 11 s (bands at 105 k-points) to 22 s (bands at 320 k-points) on 4 vCPUs (AMD EPYC), summing to 92 s.", "BoltzTraP2, band interpolation and Boltzmann transport (6 atoms, 3 bands, 586 irreducible k-points): 6 s on 4 vCPUs (Intel Xeon).", "Together these used 6.5 vCPU-minutes."]}}